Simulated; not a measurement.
{"reaction": "[MgPh2]2 → 2 MgPh2", "what": "Splitting the dimer of diphenylmagnesium, in the gas", "ligands": {"Ph": "phenyl"}, "about": "Each species is calculated as one uncharged molecule in vacuum, in its lowest form found, whatever its form in a real solid, liquid or vapour. Molecules are chosen to fill series, and some have never been made.", "series": ["Splitting the dimer of MgZ2, in the gas"], "method": {"program": "The DFT code, in Gaussian basis sets, with all electrons and scalar relativity (X2C).", "structures": "Shapes, conformers and spins were searched with the learned potential OrbMol-v2. The lowest few of each spin were then relaxed in PBE0-D3(BJ), which also gave the harmonic vibrations. That used x2c-TZVPPall on C and H, and the energies' basis on other atoms.", "energies": "Single points on those structures, each with a search for lower electronic states, in x2c-TZVPPall (quadruple zeta from K on) with added diffuse functions, and with no counterpoise correction. Open shells are unrestricted, and so is a singlet where that lowers it. Each species has the spin that is lowest in ωB97M-V, which is the main method. ωB97M(2) is a double hybrid.", "thermal_terms": "An ideal gas at 1 bar, of rigid rotors with PBE0-D3(BJ)'s unscaled harmonic vibrations. The entropy of modes under about 100 cm⁻¹ is damped by Grimme's formula. Only one conformer counts, so entropies and free energies of floppy molecules are rough. All the methods share these terms, and the spin–orbit shift.", "charges_and_bond_orders": "Intrinsic charges and spin populations come from the DFT code's own form of intrinsic atomic orbitals, and bond orders are Wiberg–Mayer indices in similar orbitals.", "spin_orbit_coupling": "Only degenerate radicals' first-order lowering is counted, from their PBE0 orbitals, or for a free atom from the DFT code's built-in PBE atom."}, "check_against_measurements": "This reaction counts as unchecked, as the check had too few cases like it. On 20 measured enthalpies of splitting dimers (halides of Li, Na, K, Al, Ga, In, Sn and Fe, and Al2Me6), ωB97M-V is off by a mean of 5 kJ/mol (3.1%), and passes the marks that were set beforehand.", "check_of_the_search": "Of 139 random reactions that were searched again, with 2.5 times the effort and other random starts, 0 of 263 species and 2 of 32 saddles came out over 4 kJ/mol lower. The largest fall in a barrier was 41 kJ/mol (13%). The reaction enthalpies moved by a mean of 0.1 kJ/mol (0.04%). That leaves out 1 whose repeat hadn't ended.", "products_less_reactants": {"enthalpy_at_298_K_kJ_per_mol": {"ωB97M-V": 142.7, "PBE0-D3(BJ)": 149.9, "r²SCAN-D4": 154.8, "ωB97M(2)": 143.0}, "agreement": "The 4 values agree on its sign. They span 12 kJ/mol, or 8% of ωB97M-V's.", "its_parts_kJ_per_mol": {"ωB97M-V electronic energy": 148.3, "spin–orbit shift": 0.0, "PBE0-D3(BJ) zero-point energy": -3.6, "heating to 298 K": -2.0}, "PBE0-D3(BJ)_entropy_at_298_K_J_per_mol_K": 188, "ωB97M-V_Gibbs_energy_at_1_bar_kJ_per_mol": {"298 K": 87, "500 K": 45, "700 K": 3}, "D3(BJ)_dispersion's_part_of_PBE0's_value_kJ_per_mol": 33.1}, "ceilings_on_the_rate": {"method": "A rough ceiling, as no path was searched: the equilibrium constant, times the rate at which the two products would rejoin if every collision of hard spheres 5 Å across did so, and at most kT/h. A barrier to rejoining, a change of spin or the need to line up makes the real rate lower, perhaps by powers of ten. It's the forward rate alone, in the high-pressure limit, so a small molecule at a reactor's pressure can be far slower, and a surface far faster. The rates aren't checked against measurements, and an error of 10 kJ/mol changes one 8-fold at 300 °C. The methods share their entropies, whose error can be tenfold too, and isn't in the spread.", "200 °C": {"log10_of_the_rate_per_s": {"ωB97M-V": 3.8, "PBE0-D3(BJ)": 3.0, "r²SCAN-D4": 2.4, "ωB97M(2)": 3.7}, "spread_across_methods_in_powers_of_ten": 1.3, "in_ωB97M-V": {"set_by": "the products' parting", "ΔH_kJ_per_mol": 140, "log10_of_the_prefactor_of_exp(−ΔH/RT)_per_s": 19.2}}, "300 °C": {"log10_of_the_rate_per_s": {"ωB97M-V": 6.6, "PBE0-D3(BJ)": 5.9, "r²SCAN-D4": 5.5, "ωB97M(2)": 6.6}, "spread_across_methods_in_powers_of_ten": 1.1, "in_ωB97M-V": {"set_by": "the products' parting", "ΔH_kJ_per_mol": 139, "log10_of_the_prefactor_of_exp(−ΔH/RT)_per_s": 19.2}}, "400 °C": {"log10_of_the_rate_per_s": {"ωB97M-V": 8.6, "PBE0-D3(BJ)": 8.0, "r²SCAN-D4": 7.6, "ωB97M(2)": 8.5}, "spread_across_methods_in_powers_of_ten": 0.9, "in_ωB97M-V": {"set_by": "the products' parting", "ΔH_kJ_per_mol": 137, "log10_of_the_prefactor_of_exp(−ΔH/RT)_per_s": 19.2}}}, "species": [{"species": "[MgPh2]2", "name": "diphenylmagnesium dimer", "formula": "C24H20Mg2", "spin": "singlet", "starts_relaxed": {"by the learned potential": 72, "by DFT, until clearly higher": 2}, "in_PBE0-D3(BJ)": {"bonds_to_the_centre": [{"ligand": "Ph", "count": 2, "distances_Å": {"Mg–C": 2.079}, "bond_order": 0.45, "relaxed_force_constant_N_per_m": 170, "ligand's_intrinsic_charge_e": -0.7}, {"ligand": "Ph", "count": 2, "binds": "bridging", "distances_Å": {"Mg–C": [2.198, 2.291]}, "sum_of_those_bonds'_orders": 0.39, "ligand's_intrinsic_charge_e": -0.75}], "angles_degrees": {"C–Mg–C": [99, 123, 138]}, "distance_between_the_centres_Å": 2.847, "bond_order_between_the_centres": 0.0, "centre's_charge_e": {"intrinsic": 1.45, "Bader": 1.62}, "dipole_moment_D": 2.04, "highest_filled_level_eV": -6.6, "orbital_gap_eV": 5.28, "zero_point_energy_kJ_per_mol": 948.2, "entropy_at_298_K_J_per_mol_K": 712, "strongest_harmonic_infrared_bands_[cm⁻¹,km/mol]": [[307, 170], [461, 162], [726, 235], [3182, 80], [3199, 104]], "atoms_Å": "Mg 0.000 0.000 0.000; C 1.579 0.730 2.486; C 2.667 0.839 3.342; C 3.903 0.341 2.956; C 4.038 -0.263 1.715; C 2.940 -0.364 0.870; C 1.676 0.126 1.223; H 0.625 1.131 2.822; H 2.553 1.313 4.311; H 4.756 0.423 3.620; H 5.001 -0.656 1.406; H 3.087 -0.842 -0.096; C -1.873 2.017 0.394; C -1.960 3.001 1.373; C -2.281 2.645 2.672; C -2.506 1.311 2.985; C -2.406 0.341 1.999; C -2.094 0.651 0.663; H -1.630 2.341 -0.618; H -1.780 4.039 1.121; H -2.349 3.403 3.443; H -2.751 1.029 4.003; H -2.579 -0.693 2.285; Mg -2.571 -0.705 -1.000; C -4.061 -2.590 -2.844; C -5.106 -3.355 -3.347; C -6.329 -3.371 -2.692; C -6.495 -2.618 -1.539; C -5.440 -1.858 -1.050; C -4.189 -1.817 -1.681; H -3.116 -2.603 -3.384; H -4.968 -3.940 -4.250; H -7.148 -3.966 -3.079; H -7.448 -2.625 -1.021; H -5.610 -1.280 -0.144; C -0.812 0.075 -3.035; C -0.726 -0.291 -4.373; C -0.317 -1.573 -4.706; C -0.004 -2.478 -3.701; C -0.104 -2.099 -2.371; C -0.504 -0.808 -1.981; H -1.127 1.096 -2.817; H -0.974 0.420 -5.152; H -0.248 -1.869 -5.745; H 0.311 -3.483 -3.958; H 0.140 -2.839 -1.613"}}, {"species": "MgPh2", "name": "diphenylmagnesium", "formula": "C12H10Mg", "spin": "singlet", "starts_relaxed": {"by the learned potential": 32, "by DFT, until clearly higher": 1}, "in_PBE0-D3(BJ)": {"bonds_to_the_centre": [{"ligand": "Ph", "count": 2, "distances_Å": {"Mg–C": 2.079}, "bond_order": 0.45, "relaxed_force_constant_N_per_m": 170, "ligand's_intrinsic_charge_e": -0.7}], "angles_degrees": {"C–Mg–C": [180]}, "centre's_charge_e": {"intrinsic": 1.41, "Bader": 1.58}, "dipole_moment_D": 0.01, "highest_filled_level_eV": -6.78, "orbital_gap_eV": 5.98, "zero_point_energy_kJ_per_mol": 472.3, "entropy_at_298_K_J_per_mol_K": 450, "strongest_harmonic_infrared_bands_[cm⁻¹,km/mol]": [[441, 116], [721, 116], [3136, 67], [3187, 70], [3204, 56]], "atoms_Å": "Mg 0.000 0.000 0.000; C -2.876 1.037 0.203; C -4.138 1.410 -0.239; C -4.455 1.316 -1.586; C -3.503 0.849 -2.480; C -2.245 0.480 -2.023; C -1.887 0.560 -0.669; H -2.669 1.128 1.267; H -4.876 1.773 0.468; H -5.439 1.605 -1.937; H -3.742 0.773 -3.535; H -1.530 0.118 -2.758; C 3.050 0.098 0.248; C 4.315 -0.278 0.683; C 4.457 -1.344 1.559; C 3.330 -2.026 1.992; C 2.072 -1.639 1.547; C 1.887 -0.567 0.662; H 2.985 0.939 -0.438; H 5.190 0.261 0.339; H 5.440 -1.641 1.903; H 3.431 -2.860 2.677; H 1.216 -2.202 1.911"}}], "notes_on_the_results": {"remarks": ["The dimer is bridged by 2 Ph."]}, "run_times": ["search over shapes, conformers and spins, with the learned potential OrbMol-v2, 2 runs (23 to 46 atoms): 90 to 626 s each on 4 vCPUs (AMD EPYC, Intel Xeon).", "PBE0-D3(BJ) relaxations and vibrations, in the DFT code (46 atoms): 581 s on 32 vCPUs (AMD EPYC).", "single points in four functionals, with PBE0's charges and bond orders, in the DFT code (46 atoms): 263 s on 32 vCPUs (AMD EPYC).", "PBE0-D3(BJ) relaxations and vibrations, in the DFT code (23 atoms): 170 s on 8 vCPUs (AMD EPYC).", "single points in four functionals, with PBE0's charges and bond orders, in the DFT code (23 atoms): 148 s on 8 vCPUs (AMD EPYC)."]}